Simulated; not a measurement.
{"formula": "SrRuO4", "space_group": "I4_1/a", "property": "infrared spectrum", "method": {"name": "PBEsol+U (U = 3.5 eV on Ru), from the harmonic vibrations at Γ and the Born charges", "program": "our DFT code", "known_error": "In our tests of r²SCAN on 200 measured infrared and Raman lines of 41 crystals, half of the frequencies were within 1.6% and nine in ten within 7%, soft ones worst, but no intensity was compared with a measurement; none of those tests was in PBEsol+U."}, "notes": ["By symmetry, the optical modes are 3Ag + 5Bg + 5Eg, seen in Raman spectra alone; 4Au + 4Eu, seen in infrared spectra alone; and 3Bu, seen in neither.", "The magnetic order has less symmetry than the atoms, and the modes are averaged over its domains, so any splitting that it causes is left out.", "The lines are at their harmonic, transverse frequencies. Stability away from Γ wasn't calculated. Only some are described one by one, mostly the strongest. Intensities are areas, averaged over directions and for a mole of the formula as it's written. A relative one has the largest as 100, and is null where symmetry forbids the line. Brackets give the direction of the field that is absorbed. Only the main shares of the kinetic energy are given. A line with no motion named may still stretch bonds.", "The remaining notes are on the crystal's structure and ground state.", "r²SCAN can choose the wrong magnetic order, or give one to a crystal that really has none."], "caution": "The crystal's structure or ground state is in some doubt; see the notes after the results.", "structure": {"origin_choice": 2, "cell": {"a": 5.379, "c": 12.096}, "sites": [["Sr", "4a", 0, 0.25, 0.125], ["Ru", "4b", 0, 0.25, 0.625], ["O", "16f", 0.1368, 0.0102, 0.7052]], "relaxed_in": "r²SCAN", "starting_structure": "a calculated one from the Open Quantum Materials Database"}, "values": {"infrared_active_lines": 8, "strongest_line_cm-1": 748, "its_intensity_km_per_mol": 1751, "total_intensity_km_per_mol": 3759, "highest_polar_longitudinal_frequency_cm-1": 819, "lines": [{"frequency_cm-1": 65, "symmetry": "Eu (⊥ c)", "relative_intensity": 18, "raman_active": false, "kinetic_energy": "O 89%"}, {"frequency_cm-1": 153, "symmetry": "Eu (⊥ c)", "relative_intensity": 8, "raman_active": false, "kinetic_energy": "Sr 54%, Ru 34%"}, {"frequency_cm-1": 167, "symmetry": "Au (∥ c)", "relative_intensity": 18, "raman_active": false, "kinetic_energy": "O 70%, Sr 30%"}, {"frequency_cm-1": 239, "symmetry": "Eu (⊥ c)", "relative_intensity": 18, "raman_active": false, "kinetic_energy": "O 90%"}, {"frequency_cm-1": 341, "symmetry": "Au (∥ c)", "relative_intensity": 6, "raman_active": false, "kinetic_energy": "O 97%", "motion": "bends RuO₄ groups"}, {"frequency_cm-1": 745, "symmetry": "Au (∥ c)", "relative_intensity": 47, "raman_active": false, "kinetic_energy": "O 86%", "motion": "stretches Ru–O antisymmetrically"}, {"frequency_cm-1": 748, "symmetry": "Eu (⊥ c)", "relative_intensity": 100, "raman_active": false, "kinetic_energy": "O 83%, Ru 17%", "motion": "stretches Ru–O antisymmetrically"}, {"frequency_cm-1": 833, "symmetry": "Ag", "relative_intensity": null, "raman_active": true, "kinetic_energy": "O 100%", "motion": "stretches Ru–O symmetrically"}], "all_absorbing_lines_cm-1": [65, 127, 153, 167, 239, 341, 745, 748], "their_relative_intensities": [18, 0, 8, 18, 18, 6, 47, 100]}, "ground_state": {"method": "r²SCAN", "program": "our DFT code", "energy_above_hull_meV_per_atom": 0, "magnetic_order": "antiferromagnetic"}, "notes_on_the_results": {"notes": ["Perturbation theory here doesn't take r²SCAN with spin, so the crystal was relaxed again in PBEsol+U, with a U of 3.5 eV on Ru. These results are for that crystal, and the structure that is given is the one from which it began. The new cell is 1.8% smaller, and its gap on the k-mesh is 0.79 eV.", "The Born charges, as means over directions and each element's atoms, are 3.04 for Sr, 4.11 for Ru and −1.79 for O.", "The remaining notes are on the crystal's structure and ground state.", "An estimate puts this formula's other structure higher. It rests on a stored DFT result in VASP's r²SCAN, shifted by a fit to the scale of our DFT code's r²SCAN. Only the shift depends on a structure that a learned potential relaxed.", "Without a U, the gap in r²SCAN of a compound with moments on an open d shell can be several times too narrow.", "The ground state leaves out spin–orbit coupling, which is strong on Ru, and can change or remove the moments, and with them the order and any gap."]}, "run_times": {"this_property": ["Our DFT code, PBEsol+U single point, 6 runs (24 atoms, spin-polarised): from 7 s (36 k-points) to 47 s (120 k-points) on 16 vCPUs, summing to 2.1 min.", "Our DFT code, PBEsol+U single point, 2 runs (24 atoms, 3×3×3 k-mesh, spin-polarised, light settings): 22 to 23 s each on 4 vCPUs (Intel Xeon).", "Our DFT code, PBEsol+U search for the lowest filling of the orbitals, 3 runs (24 atoms, 8 k-points, spin-polarised, light settings): 11 to 41 s each on 4 vCPUs (Intel Xeon), summing to 68 s.", "Our DFT code, PBEsol+U relaxation, 2 runs (24 atoms, 60 k-points, spin-polarised, 7 steps): 97 s to 2.9 min each on 16 vCPUs (Intel Xeon).", "Our DFT code, PBEsol+U single point with band energies, 2 runs (24 atoms, 120 k-points, spin-polarised): 39 s (bands at 36 k-points) and 49 s (bands at 202 k-points) on 16 vCPUs.", "Our DFT code, PBEsol+U DFPT Γ-point phonons, permittivity and Born charges with their ground state (24 atoms, 64 k-points, 64-point k-mesh for the field's response in a reduced basis, spin-polarised): 73 min on 16 vCPUs (Intel Xeon).", "Together these used 22 vCPU-hours."]}}